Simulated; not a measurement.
{"formula": "La5Sn2OSe", "space_group": "P4/mmm", "property": "Mössbauer parameters", "of": {"nucleus": "119Sn"}, "method": {"name": "r²SCAN+rVV10", "program": "dft", "known_error": "In our tests its isomer shifts missed 27 measured ones by 0.12 mm/s on average, and its splittings were typically a quarter off, and too large for tin(II)."}, "notes": ["The parameters are for atoms at rest. Velocities are for the γ ray of 23.87 keV. The splitting has the sign of eQVzz, for the excited level's tabulated quadrupole moment Q of −132 mb (Stone, IAEA, INDC(NDS)-0833, 2021).", "The hyperfine field rests on the calculated magnetic order, leaves out its orbital and dipolar parts, and isn't given as a value. At Sb in Pd₂MnSb it was 15% too large (Phys. Rev. C 13, OSTI 7362589).", "The isomer shift is against CaSnO₃ or SnO₂, from the density at the nucleus by a straight line that is fitted to the measured shifts of 27 sites. How well it ranks similar crystals hasn't been tested.", "Spin–orbit coupling is left out, which can move the gradients at and beside Sn. In our tests it moved some heavy elements' by next to nothing, and Bi's in Bi₂Se₃ by over half.", "The gradients are those of the magnetic state, whose order, uneven filling of the orbitals or slight distortion can give a site a gradient or an asymmetry that the structure's symmetry forbids."], "caution": "The crystal's structure or ground state is in some doubt; see the notes after the results.", "values": {"sites": {"Sn": {"isomer_shift_mm_per_s": 1.83, "quadrupole_splitting_mm_per_s": -0.07, "Vzz_1e21_V_per_m2": 0.84, "asymmetry": 0, "Vzz_axis": "along c (towards a neighbouring La)", "contact_hyperfine_field_T": null}}}, "structure": {"cell": {"a": 4.742, "c": 11.916}, "sites": [["La", "1a", 0, 0, 0], ["La", "2e", 0, 0.5, 0.5], ["La", "2h", 0.5, 0.5, 0.2437], ["Sn", "2g", 0, 0, 0.2852], ["O", "1d", 0.5, 0.5, 0.5], ["Se", "1c", 0.5, 0.5, 0]], "relaxed_in": "r²SCAN+rVV10", "starting_structure": "a calculated one from the Alexandria database"}, "ground_state": {"method": "r²SCAN+rVV10", "program": "dft", "energy_above_hull_meV_per_atom": 84, "magnetic_order": "ferromagnetic", "kind_of_order_is_decided_in_this_method": false}, "notes_on_the_results": {"notes": ["At Sn the calculation gives a contact hyperfine field of −4.0 T, counted as positive along the crystal's net spin moment.", "By Löwdin's projections, Sn's valence shell holds 1.39 s and 3.20 p electrons, of which the p orbital along the axis of Vzz holds 1.07 electrons, and the two across it 1.06 each on average. These counts move charge from anions to cations, so they compare only between sites with like neighbours, and to about 0.03 electron. In our tests an imbalance of under 0.2 electron followed the gradient poorly. In a few test crystals an s electron was worth about +3.6 mm/s of shift, and a p electron −0.4.", "The remaining notes are on the crystal's structure and ground state.", "The magnetic order is undecided, since the lowest states are too close to rank with confidence. DFT often gives a metal weak moments that the real one lacks, so this one's may not be real."]}, "run_times": {"this_property": ["r²SCAN+rVV10 single point with electric field gradients, 2 runs (9 atoms, spin-polarised): 64 s (726 k-points) and 80 s (1,440 k-points) on 16 vCPUs.", "r²SCAN+rVV10 single point (9 atoms, 384 k-points, spin-polarised): 37 s on 16 vCPUs (AMD EPYC).", "Together these used 48 vCPU-minutes."]}}